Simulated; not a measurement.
{"formula": "C6H6N4O2", "space_group": "P-1", "property": "effective masses", "method": {"name": "r²SCAN+rVV10 without spin–orbit coupling or phonons, as the bare bands' conductivity masses, averaged over each edge's carriers at 300 K", "program": "The DFT code and BoltzTraP2 26.3.1"}, "notes": ["A carrier's mass is the harmonic mean over directions.", "The distance to the next band is the least at one k-point, among the states within 0.1 eV of the edge.", "Values are capped at 50 mₑ. A heavier mass is only rough, and the interpolation's noise can make it far too light.", "Coordinates of k are in the reciprocal axes of the conventional cell.", "The remaining notes are on the crystal's structure and ground state.", "In a crystal of molecules, the gap in r²SCAN+rVV10 was typically 35 to 45% narrower than by G₀W₀ in our tests."], "values": {"electron_mass_mₑ": 3.2, "electron_masses_by_direction_mₑ": {"at 6° from a": 1.6, "at 16° from c": 3.7, "at 3° from the normal to the ac plane": 32}, "electron_density_of_states_mass_mₑ": 4.0, "effective_density_of_conduction_states_at_300_K_per_cm3": 2e+20, "conduction_bottom_at": "zone-boundary point k = (0, 0.5, 0)", "distance_to_the_next_conduction_band_eV": 0.07, "hole_mass_mₑ": 7.3, "hole_masses_by_direction_mₑ": {"at 9° from [110]": 3.1, "at 19° from [1−11]": 14, "at 14° from [10−1]": "over 50"}, "hole_density_of_states_mass_mₑ": 9.6, "effective_density_of_valence_states_at_300_K_per_cm3": 7.4e+20, "valence_top_at": "zone-boundary point k = (0.5, 0.5, 0.5)", "distance_to_the_next_valence_band_eV": 0.1}, "structure": {"cell": {"a": 4.983, "b": 7.008, "c": 9.858, "alpha": 71.62, "beta": 80.42, "gamma": 80.26}, "sites": [["C", "2i", 0.0041, 0.3152, 0.2079], ["C", "2i", 0.0366, 0.062, 0.7492], ["C", "2i", 0.0824, 0.0907, 0.2738], ["C", "2i", 0.1913, 0.7014, 0.4253], ["C", "2i", 0.2245, 0.0226, 0.8618], ["C", "2i", 0.3216, 0.8516, 0.4426], ["H", "2i", 0.1755, 0.5698, 0.0892], ["H", "2i", 0.2279, 0.5451, 0.4912], ["H", "2i", 0.2809, 0.3236, 0.7986], ["H", "2i", 0.4069, 0.3505, 0.1353], ["H", "2i", 0.4683, 0.8163, 0.5198], ["H", "2i", 0.4671, 0.1651, 0.9359], ["O", "2i", 0.2345, 0.6087, 0.7684], ["O", "2i", 0.2684, 0.8504, 0.9483], ["N", "2i", 0.0174, 0.7446, 0.3287], ["N", "2i", 0.2098, 0.4174, 0.1329], ["N", "2i", 0.2658, 0.045, 0.3678], ["N", "2i", 0.3373, 0.1806, 0.8618]], "relaxed_in": "r²SCAN+rVV10", "starting_structure": "a measured one from the Crystallography Open Database"}, "ground_state": {"method": "r²SCAN+rVV10", "program": "dft", "energy_above_hull_meV_per_atom": 176, "magnetic_order": "none"}, "notes_on_the_results": {"notes": ["Holes, whose edge lies at the zone-boundary point k = (0.5, 0.5, 0.5): 3.12 mₑ at 9° from [110], 13.8 at 19° from [1−11] and 61 at 14° from [10−1], with a harmonic mean of 7.32. Their density-of-states mass, with all bands and valleys, is 9.58 mₑ. At the edge's own wavevector, the next band lies 0.31 eV lower. Among the states within 0.1 eV of the edge, that vertical distance falls to about 0.10 eV."], "on_the_method": {"known_error": "We have no test on crystals of molecules or on bands as narrow as its electrons' and holes', whose masses depend strongly on the functional, and whose real carriers often hop as small polarons."}}, "run_times": {"this_property": ["r²SCAN+rVV10 single point with band energies, 5 runs (36 atoms, 32 k-points): from 4 s (bands at 1 k-point) to 26 s (bands at 320 k-points) on 16 vCPUs (AMD EPYC), summing to 82 s.", "BoltzTraP2, band interpolation and Boltzmann transport (36 atoms, 5 bands, 372 irreducible k-points): 5 s on 4 vCPUs (AMD EPYC).", "Together these used 22 vCPU-minutes."]}}